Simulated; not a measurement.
{"formula": "Ba2In3Sn", "space_group": "Cm", "property": "optical response and colour of a metal", "method": {"name": "r²SCAN", "program": "dft", "known_error": "In our tests on 21 metals, its reflectance near 633 nm missed the measured one by 4 percentage points in the median, but by 19 to 28 in copper, TiN and AuAl₂, and in an earlier test by 38 in VN."}, "notes": ["The spectrum is that of independent particles, without local fields or spin–orbit coupling. The free electrons' damping isn't calculated, but taken as 0.1 eV. The transitions between bands are smeared by 0.1 eV, and their lifetimes, which would smooth peaks and dips, are left out.", "A reflectance is a flat surface's at normal incidence, and the colour is that of its mirror reflection in daylight. They and ε are means over polarisations. The film is free-standing and has that mean ε, and the sunlight is AM1.5G. The sphere is far smaller than the wavelength, and a value for a range is a mean over photon energy.", "The lowest plasmon is taken as the first energy at which ε₁ rises through zero with an ε₂ under 2, or under 5 if that zero is sharp. The strongest peak of energy loss can lie far higher. Over 8 eV ε₁ often grazes zero, so the plasmon can be many eV wide, and another zero could have counted. Its energy hasn't been tested against measurement."], "structure": {"cell": {"a": 12.363, "b": 4.962, "c": 8.301, "beta": 128.23}, "sites": [["Ba", "2a", 0, 0, 0], ["Ba", "2a", 0.113, 0, 0.6381], ["In", "2a", 0.3733, 0, 0.575], ["In", "2a", 0.41, 0, 0.2499], ["In", "2a", 0.7105, 0, 0.3999], ["Sn", "2a", 0.7371, 0, 0.0593]], "relaxed_in": "r²SCAN", "starting_structure": "a calculated one from the Alexandria database"}, "values": {"unscreened_plasma_energy_of_free_electrons_eV": 2.38, "least_unscreened_plasma_energy_over_polarisations_eV": 1.89, "polarisation_of_plasmon_and_onset": "in the direction in which the crystal conducts best", "lowest_plasmon_eV": 10.41, "interband_onset_eV": null, "reflectance_percent": {"450 nm": 56, "550 nm": 53, "633 nm": 51, "650 nm": 51}, "permittivity_at_633_nm": {"ε1": 7.0, "ε2": 22}, "interband_ε2": {"0.5 eV": 35, "0.75 eV": 28, "1 eV": 24, "1.25 eV": 21, "1.5 eV": 21, "2 eV": 22, "3 eV": 17, "5 eV": 4.4}, "colour_CIELAB": {"L*": 78, "a*": 0, "b*": -3, "C*": 3}, "sunlight_absorbed_by_an_opaque_piece_percent": 47, "daylight_through_a_10_nm_film_percent": 20, "width_of_hyperbolic_range_eV": 0.0, "absorption_of_a_small_sphere_in_water_um2_per_um3": {"400 to 700 nm": 12, "700 to 1350 nm": 4.9}, "mean_interband_ε2_from_800_to_2500_nm": 25}, "ground_state": {"method": "r²SCAN", "program": "dft", "energy_above_hull_meV_per_atom": 43, "magnetic_order": "none"}, "notes_on_the_results": {"notes": ["The free electrons' plasma energy is 2.38 eV (2.7 along b, 2.5 nearly perpendicular to the bc plane and 1.9 at 6° from c). The plasmon is given for light polarised in the direction in which the crystal conducts best. That polarisation's ε₁ first rises through zero at 0.52 eV, but with an ε₂ of 37 that is too damped to count as a plasmon. The lowest zero that is sharp, or has little loss, is the plasmon at 10.41 eV.", "For light polarised in the direction in which the crystal conducts best, the ε₂ of the transitions between bands is already over 1 at 0.3 eV, the lowest energy that is looked at, so no onset is given. A clear window, in which it stays under 1 just above the plasmon, is looked for only where the plasmon lies under 5 eV.", "At 633 nm, depending on the polarisation, the reflectance runs from 49 to 54%, a contrast of 4 points by the unrounded values.", "The absorption of a small sphere of it in water has no strong, clear peak between 0.5 and 5 eV, but rises to 121 μm² per μm³ by 5 eV. The sphere's plasmon needs ε₁ near −3.5 and a small ε₂.", "From 0.3 eV, the lowest energy that is looked at, to 0.80 eV, ε₁ is negative for one polarisation and positive for another, and that is the widest of several such stretches. But to count as hyperbolic it has to be larger in size than ε₂ in both, and no such range is 0.05 eV wide. Within that stretch it comes nearest at 0.36 eV, where ε is −23 + 50i along b and 13 + 30i at 6° from a."]}, "run_times": {"this_property": ["r²SCAN single point with independent-particle optics (6 atoms, 360 k-points, 101 bands, k·p interpolation between the k-points): 2.4 min on 4 vCPUs (AMD EPYC)."]}}